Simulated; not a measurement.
{"material": "amorphous Si₇₅Al₂₅ oxynitride with 13% N", "family": "silicate glasses and oxynitrides", "design": {"base": "Si", "second": "Al", "second_percent": 25, "third": null, "third_percent": 0, "fourth": null, "fourth_percent": 0, "nitrogen": 13}, "nominal_atomic_percent": {"Al": 9.06, "N": 8.29, "O": 55.48, "Si": 27.17}, "method": "One cell of this glass, which learned potentials quenched from the melt and DFT then relaxed. One cell's values scatter about the glass's. Springs kept the hot anions from pairing. So fast a quench leaves more disorder than a real glass has, and the composition may really crystallise or unmix. VASP then calculated the cells in r²SCAN+rVV10 at one k-point, without spin. A cell counts as relaxed if no force is over 0.15 eV/Å. A learned potential proposes how the ions follow a strain or a field, and directions in which it slides are pinned. That can leave one cell's modulus a fifth too high. The moduli are Voigt's averages, an upper bound. Neighbours are counted within 1.32 times the cation's usual distance to its three nearest anions, and their means are over the cations. The mean bond length averages each kind of bond's median. The formation energy is from the elements' crystals and molecules, whose runs had their own cutoff and k-meshes, with no correction. The electrons' responses are plain r²SCAN's. The spectrum is of independent electrons on a finer mesh, with the empty bands raised by HSE06's shift. Tauc's line is fitted where α is 30,000 to 200,000 per cm, and no gap is given where it ends well below the cells' lowest transitions. The index is at 633 nm, from ε∞ in a finite field, with that spectrum's dispersion.", "check_against_measurements": {"summary": "Against measurements on dense films and bulk glasses of oxides and oxynitrides, this method's mean error, and its root-mean-square error in a change, were: density 1% low and 5% (45 cases); Young's modulus 18% low and 21% (29 cases); index 1% high and 3% (34 cases); dielectric constant κ 3% low and 37% (76 cases); Tauc gap 13% low and 23% (31 cases, and 1 with no value). Over amorphous materials of all sorts, they were 1% high and 2% for 50 bond lengths, and 1% high and 13% for 53 coordination numbers. No formation energy or thermal conductivity was compared.", "properties": {"density": {"bar": "met", "least_change_taken_as_resolved": "12%"}, "Young's modulus": {"bar": "missed, with an error in a change of 21% (23% among films), against a bar of 11% and 64% for predicting no change", "least_change_taken_as_resolved": "26%"}, "refractive index": {"bar": "missed, with an error in a change of 4.1% among films, against a bar of 3.5% and 19% for predicting no change", "least_change_taken_as_resolved": "7%"}, "dielectric constant κ": {"bar": "missed, with an error in a change of 37% (45% among films), against a bar of 15% and 90% for predicting no change", "least_change_taken_as_resolved": "45%"}, "Tauc gap": {"bar": "missed, with an error in a change of 23%, against a bar of 9% and 39% for predicting no change", "least_change_taken_as_resolved": "26%"}, "mean bond length": {"bar": "missed, with an error in a change of 2.7% among films, against a bar of 2% and 22% for predicting no change", "least_change_taken_as_resolved": "4%"}, "mean coordination number": {"bar": "missed, with an error in a change of 13% (15% among films), against a bar of 10% and 69% for predicting no change", "least_change_taken_as_resolved": "17%"}}}, "atoms_in_the_cell": {"Al": 8, "N": 8, "O": 54, "Si": 27}, "density_g_per_cm3": 2.516, "youngs_modulus_gpa": 101.812, "mean_coordination": 4.0, "mean_bond_length_angstrom": 1.674, "formation_energy_ev_per_atom": -2.695, "bulk_modulus_gpa": 67.735, "shear_modulus_gpa": 40.742, "failures": [], "structure_from_the_learned_potential": {"cubic_cell_side_angstrom": 10.879, "positions_angstrom": {"Al": [[8.922, 3.579, 10.712], [6.648, 0.632, 2.112], [5.129, 6.528, 8.31], [5.266, 9.279, 7.866], [0.296, 3.388, 2.093], [5.81, 7.905, 0.668], [4.952, 4.684, 5.62], [3.136, 4.238, 1.201]], "N": [[10.62, 4.051, 10.035], [5.012, 4.592, 1.062], [6.198, 10.2, 6.511], [10.727, 10.879, 6.291], [4.514, 9.172, 0.76], [3.174, 0.37, 0.264], [0.618, 3.343, 3.909], [5.995, 0.725, 0.346]], "O": [[6.139, 6.846, 2.307], [4.752, 5.958, 6.727], [1.783, 2.626, 1.294], [3.816, 2.949, 7.919], [0.378, 5.041, 1.61], [0.51, 0.483, 0.382], [3.911, 8.0, 8.098], [8.363, 8.307, 2.729], [8.28, 6.764, 6.659], [5.316, 4.939, 3.96], [10.5, 1.759, 8.488], [1.543, 5.696, 4.703], [4.767, 10.342, 9.091], [2.591, 10.268, 2.629], [10.461, 7.514, 5.257], [2.298, 5.019, 10.766], [7.431, 4.701, 2.388], [1.16, 7.408, 8.302], [2.192, 10.292, 5.087], [8.556, 9.309, 7.399], [6.486, 7.843, 8.179], [9.951, 5.025, 5.546], [0.202, 6.742, 10.557], [2.209, 7.734, 6.063], [6.914, 2.26, 2.548], [3.018, 3.753, 5.526], [8.367, 10.17, 4.836], [8.793, 3.158, 4.124], [2.939, 4.356, 2.915], [2.101, 1.467, 6.649], [5.564, 6.641, 10.289], [10.866, 10.116, 3.701], [6.441, 8.339, 4.542], [7.514, 4.666, 10.57], [1.666, 8.979, 0.625], [6.141, 2.229, 8.917], [9.247, 7.331, 8.901], [8.19, 10.771, 1.857], [10.26, 2.618, 6.152], [8.365, 1.064, 6.944], [7.347, 10.82, 9.026], [1.318, 3.734, 7.698], [5.895, 3.525, 6.529], [6.042, 10.774, 3.639], [8.13, 6.335, 4.211], [7.355, 8.629, 0.409], [9.396, 3.16, 1.616], [2.108, 9.844, 7.62], [10.876, 9.295, 9.54], [1.814, 2.19, 9.658], [1.551, 8.096, 3.635], [5.392, 4.707, 8.978], [9.982, 9.148, 1.012], [8.314, 2.025, 10.316]], "Si": [[4.727, 10.661, 10.664], [6.977, 1.256, 9.951], [5.387, 3.288, 8.022], [2.981, 9.771, 1.131], [2.548, 2.982, 6.963], [0.687, 5.246, 0.044], [9.205, 6.415, 5.404], [0.574, 3.01, 8.99], [8.104, 3.263, 2.676], [0.303, 9.762, 0.18], [10.14, 3.562, 4.892], [2.347, 8.227, 7.581], [7.577, 10.633, 7.452], [1.604, 9.701, 3.72], [5.864, 5.097, 2.473], [6.639, 9.942, 4.853], [8.436, 9.274, 1.418], [9.933, 1.367, 7.049], [1.199, 7.208, 4.934], [1.59, 10.848, 6.461], [5.954, 5.023, 10.549], [8.126, 7.822, 7.852], [1.865, 1.399, 0.177], [9.92, 10.228, 4.97], [2.026, 4.251, 4.199], [10.781, 7.687, 9.31], [7.248, 7.453, 3.458]]}}, "structure_relaxed_by_dft": {"cubic_cell_side_angstrom": 10.878, "positions_angstrom": {"Al": [[8.925, 3.59, 10.719], [6.642, 0.637, 2.109], [5.125, 6.519, 8.308], [5.26, 9.264, 7.856], [0.297, 3.387, 2.091], [5.812, 7.909, 0.669], [4.94, 4.672, 5.619], [3.141, 4.234, 1.207]], "N": [[10.625, 4.054, 10.051], [5.016, 4.589, 1.064], [6.193, 10.199, 6.518], [10.724, 10.868, 6.309], [4.512, 9.171, 0.763], [3.179, 0.37, 0.254], [0.622, 3.325, 3.909], [5.994, 0.73, 0.347]], "O": [[6.143, 6.85, 2.302], [4.722, 5.932, 6.741], [1.792, 2.637, 1.287], [3.816, 2.97, 7.929], [0.385, 5.046, 1.624], [0.521, 0.483, 0.382], [3.91, 7.994, 8.092], [8.349, 8.337, 2.737], [8.288, 6.749, 6.659], [5.325, 4.948, 3.967], [10.492, 1.768, 8.501], [1.553, 5.688, 4.696], [4.784, 10.323, 9.092], [2.563, 10.277, 2.61], [10.468, 7.5, 5.257], [2.306, 5.029, 10.774], [7.441, 4.71, 2.393], [1.151, 7.407, 8.303], [2.188, 10.296, 5.083], [8.553, 9.299, 7.39], [6.479, 7.832, 8.164], [9.944, 5.007, 5.543], [0.2, 6.746, 10.564], [2.203, 7.74, 6.06], [6.902, 2.273, 2.53], [3.024, 3.752, 5.531], [8.356, 10.175, 4.832], [8.79, 3.138, 4.12], [2.95, 4.344, 2.917], [2.108, 1.47, 6.658], [5.562, 6.645, 10.285], [10.861, 10.131, 3.704], [6.433, 8.34, 4.545], [7.525, 4.682, 10.573], [1.666, 8.974, 0.596], [6.131, 2.212, 8.912], [9.235, 7.327, 8.909], [8.193, 10.792, 1.847], [10.262, 2.604, 6.155], [8.361, 1.057, 6.943], [7.366, 10.817, 9.035], [1.312, 3.743, 7.7], [5.903, 3.522, 6.525], [6.043, 10.772, 3.63], [8.141, 6.348, 4.202], [7.353, 8.639, 0.407], [9.4, 3.162, 1.615], [2.117, 9.842, 7.622], [10.852, 9.299, 9.533], [1.814, 2.194, 9.651], [1.56, 8.095, 3.627], [5.416, 4.704, 8.979], [9.984, 9.15, 1.018], [8.312, 2.045, 10.309]], "Si": [[4.733, 10.656, 10.662], [6.982, 1.256, 9.953], [5.395, 3.287, 8.021], [2.978, 9.769, 1.119], [2.549, 2.989, 6.97], [0.691, 5.254, 0.055], [9.212, 6.406, 5.4], [0.57, 3.019, 8.995], [8.104, 3.262, 2.674], [0.299, 9.763, 0.173], [10.138, 3.544, 4.89], [2.343, 8.22, 7.582], [7.572, 10.625, 7.458], [1.597, 9.702, 3.716], [5.868, 5.098, 2.477], [6.63, 9.946, 4.859], [8.437, 9.288, 1.417], [9.928, 1.363, 7.064], [1.205, 7.201, 4.925], [1.594, 10.85, 6.465], [5.961, 5.029, 10.552], [8.122, 7.813, 7.846], [1.874, 1.403, 0.171], [9.909, 10.245, 4.974], [2.029, 4.237, 4.197], [10.77, 7.684, 9.312], [7.247, 7.462, 3.459]]}}, "run_times": ["melt and quench on the learned potential PET-MAD-S 1.6 (with VASP's single points, to correct its pressure), 6 runs (97 to 102 atoms): 6,839 to 7,960 s each on 4 vCPUs (AMD EPYC).", "r²SCAN+rVV10 relaxation in VASP, 6 runs (97 to 102 atoms): 303 to 1,054 s each on 16 vCPUs (AMD EPYC, Intel Xeon).", "r²SCAN response to a field in VASP, 4 runs (97 to 102 atoms): 682 to 2,407 s each on 16 vCPUs (AMD EPYC, Intel Xeon).", "r²SCAN response to a field in VASP (again, by damped steps, as the Born charges had missed their sum rule), 2 runs (102 atoms): 2,057 to 2,162 s each on 16 vCPUs (AMD EPYC).", "r²SCAN+rVV10 force constants in VASP, 4 runs (97 to 102 atoms): 551 to 771 s each on 16 vCPUs (AMD EPYC, Intel Xeon).", "r²SCAN+rVV10 elastic constants in VASP, 6 runs (97 to 102 atoms): 564 to 1,145 s each on 16 vCPUs (AMD EPYC, Intel Xeon).", "HSE06 levels in VASP, 4 runs (97 to 102 atoms): 154 to 241 s each on 16 vCPUs (AMD EPYC).", "r²SCAN optical spectrum in VASP, 4 runs (97 to 102 atoms): 500 to 697 s each on 16 vCPUs (AMD EPYC)."]}